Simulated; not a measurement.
{"series": "Responses to fields and strains: Fluorite oxides with 2 Sc on cation sites and 1 anion vacancy, in a cell of 32 formula units, as a (001) film at -2% strain", "what_changes": "the host", "about": "These values are gathered from the members' own records, and the series may have further members that aren't given here. A pair of members is compared in the methods that have both. The methods disagree on it if two put it in opposite orders, each by more than any stated margin, and it's otherwise too close to tell if one is within that margin. Signs are counted likewise. A percentage is null where the mean size is within the margin. Agreement between methods doesn't show that they're right.", "quantities": [{"quantity": "the polar phase's static permittivity normal to the film", "methods_and_checks": ["DFT, for one domain at 0 K, from structures that the learned potential PET-MAD proposed. Each functional has its own relaxations. Against measurements, the static permittivity of stress-free cells in r²SCAN+rVV10 had errors of −31 to +145% (8 values) in HfO2 and its alloys and −11 to +27% (6 values) in ZrO2 and its alloys."], "members": [{"member": "Hf0.5Zr0.5O2", "r²SCAN+rVV10": 23.8, "r²SCAN": 24.2, "PBEsol": 24.7, "LDA": 23.8}, {"member": "HfO2", "r²SCAN+rVV10": 21.0, "r²SCAN": 21.4, "PBEsol": 22.0, "LDA": 21.0}, {"member": "ZrO2", "r²SCAN+rVV10": 26.9, "r²SCAN": 27.4, "PBEsol": 27.8, "LDA": 27.0}], "agreement": {"margin": 0.3, "all methods": {"on_each_member's_sign": {"agree": 3, "disagree": 0}, "on_each_pair's_order": {"agree": 3, "disagree": 0}}, "r²SCAN against r²SCAN+rVV10": {"on_each_member's_sign": {"agree": 3, "disagree": 0}, "on_each_pair's_order": {"agree": 3, "disagree": 0}, "mean_difference": 0.433, "mean_absolute_difference_as_percent_of_the_mean_size": 1.8, "mean_absolute_difference_in_changes_between_members_as_percent_of_their_mean_size": 1.7}, "PBEsol against r²SCAN+rVV10": {"on_each_member's_sign": {"agree": 3, "disagree": 0}, "on_each_pair's_order": {"agree": 3, "disagree": 0}, "mean_difference": 0.933, "mean_absolute_difference_as_percent_of_the_mean_size": 3.9, "mean_absolute_difference_in_changes_between_members_as_percent_of_their_mean_size": 1.7}, "LDA against r²SCAN+rVV10": {"on_each_member's_sign": {"agree": 3, "disagree": 0}, "on_each_pair's_order": {"agree": 3, "disagree": 0}, "mean_difference": 0.0333, "mean_absolute_difference_as_percent_of_the_mean_size": 0.1, "mean_absolute_difference_in_changes_between_members_as_percent_of_their_mean_size": 1.7}}}, {"quantity": "the polar phase's e33, in C/m²", "methods_and_checks": ["DFT, for one domain at 0 K, from structures that the learned potential PET-MAD proposed. Each functional has its own relaxations. Signs are for an axis along the polarisation, as counted from the fluorite structure. This quantity wasn't checked against measurements in HfO2 or ZrO2."], "members": [{"member": "Hf0.5Zr0.5O2", "r²SCAN+rVV10": -0.7, "r²SCAN": -0.52, "PBEsol": -0.64, "LDA": -0.85}, {"member": "HfO2", "r²SCAN+rVV10": -0.69, "r²SCAN": -0.53, "PBEsol": -0.63, "LDA": -0.8}, {"member": "ZrO2", "r²SCAN+rVV10": -0.76, "r²SCAN": -0.55, "PBEsol": -0.7, "LDA": -0.95}], "agreement": {"margin": 0.015, "all methods": {"on_each_member's_sign": {"agree": 3, "disagree": 0}, "on_each_pair's_order": {"agree": 2, "disagree": 0, "too_close_to_tell": 1}}, "r²SCAN against r²SCAN+rVV10": {"on_each_member's_sign": {"agree": 3, "disagree": 0}, "on_each_pair's_order": {"agree": 2, "disagree": 0, "too_close_to_tell": 1}, "mean_difference": 0.183, "mean_absolute_difference_as_percent_of_the_mean_size": 25.6, "mean_absolute_difference_in_changes_between_members_as_percent_of_their_mean_size": 71.4}, "PBEsol against r²SCAN+rVV10": {"on_each_member's_sign": {"agree": 3, "disagree": 0}, "on_each_pair's_order": {"agree": 2, "disagree": 0, "too_close_to_tell": 1}, "mean_difference": 0.06, "mean_absolute_difference_as_percent_of_the_mean_size": 8.4, "mean_absolute_difference_in_changes_between_members_as_percent_of_their_mean_size": 0.0}, "LDA against r²SCAN+rVV10": {"on_each_member's_sign": {"agree": 3, "disagree": 0}, "on_each_pair's_order": {"agree": 2, "disagree": 0, "too_close_to_tell": 1}, "mean_difference": -0.15, "mean_absolute_difference_as_percent_of_the_mean_size": 20.9, "mean_absolute_difference_in_changes_between_members_as_percent_of_their_mean_size": 114.3}}}, {"quantity": "the polar phase's d33 with its plane clamped, in pm/V", "methods_and_checks": ["DFT, for one domain at 0 K, from structures that the learned potential PET-MAD proposed. Each functional has its own relaxations. Signs are for an axis along the polarisation, as counted from the fluorite structure. This quantity wasn't checked against measurements in HfO2 or ZrO2."], "members": [{"member": "Hf0.5Zr0.5O2", "r²SCAN+rVV10": -1.66, "r²SCAN": -1.22, "PBEsol": -1.58, "LDA": -1.99}, {"member": "HfO2", "r²SCAN+rVV10": -1.57, "r²SCAN": -1.2, "PBEsol": -1.49, "LDA": -1.81}, {"member": "ZrO2", "r²SCAN+rVV10": -1.85, "r²SCAN": -1.32, "PBEsol": -1.75, "LDA": -2.28}], "agreement": {"margin": 0.05, "all methods": {"on_each_member's_sign": {"agree": 3, "disagree": 0}, "on_each_pair's_order": {"agree": 2, "disagree": 0, "too_close_to_tell": 1}}, "r²SCAN against r²SCAN+rVV10": {"on_each_member's_sign": {"agree": 3, "disagree": 0}, "on_each_pair's_order": {"agree": 2, "disagree": 0, "too_close_to_tell": 1}, "mean_difference": 0.447, "mean_absolute_difference_as_percent_of_the_mean_size": 26.4, "mean_absolute_difference_in_changes_between_members_as_percent_of_their_mean_size": 57.1}, "PBEsol against r²SCAN+rVV10": {"on_each_member's_sign": {"agree": 3, "disagree": 0}, "on_each_pair's_order": {"agree": 3, "disagree": 0}, "mean_difference": 0.0867, "mean_absolute_difference_as_percent_of_the_mean_size": 5.1, "mean_absolute_difference_in_changes_between_members_as_percent_of_their_mean_size": 7.1}, "LDA against r²SCAN+rVV10": {"on_each_member's_sign": {"agree": 3, "disagree": 0}, "on_each_pair's_order": {"agree": 3, "disagree": 0}, "mean_difference": -0.333, "mean_absolute_difference_as_percent_of_the_mean_size": 19.7, "mean_absolute_difference_in_changes_between_members_as_percent_of_their_mean_size": 67.9}}}, {"quantity": "the tetragonal phase's static permittivity normal to the film, with its fourfold axis in the film's plane", "methods_and_checks": ["DFT, for one domain at 0 K, from structures that the learned potential PET-MAD proposed. Each functional has its own relaxations. Against measurements, the static permittivity of stress-free cells in r²SCAN+rVV10 had errors of −31 to +145% (8 values) in HfO2 and its alloys and −11 to +27% (6 values) in ZrO2 and its alloys."], "members": [{"member": "Hf0.5Zr0.5O2", "r²SCAN+rVV10": 54.5, "r²SCAN": 63.5, "PBEsol": 59.3, "LDA": 47.3}, {"member": "HfO2", "r²SCAN+rVV10": 60.6, "r²SCAN": 75.9, "PBEsol": 67.1, "LDA": 52.1}, {"member": "ZrO2", "r²SCAN+rVV10": 47.5, "r²SCAN": 53.7, "PBEsol": 51.4, "LDA": 41.8}], "agreement": {"margin": 0.5, "all methods": {"on_each_member's_sign": {"agree": 3, "disagree": 0}, "on_each_pair's_order": {"agree": 3, "disagree": 0}}, "r²SCAN against r²SCAN+rVV10": {"on_each_member's_sign": {"agree": 3, "disagree": 0}, "on_each_pair's_order": {"agree": 3, "disagree": 0}, "mean_difference": 10.2, "mean_absolute_difference_as_percent_of_the_mean_size": 18.8, "mean_absolute_difference_in_changes_between_members_as_percent_of_their_mean_size": 69.5}, "PBEsol against r²SCAN+rVV10": {"on_each_member's_sign": {"agree": 3, "disagree": 0}, "on_each_pair's_order": {"agree": 3, "disagree": 0}, "mean_difference": 5.07, "mean_absolute_difference_as_percent_of_the_mean_size": 9.3, "mean_absolute_difference_in_changes_between_members_as_percent_of_their_mean_size": 19.8}, "LDA against r²SCAN+rVV10": {"on_each_member's_sign": {"agree": 3, "disagree": 0}, "on_each_pair's_order": {"agree": 3, "disagree": 0}, "mean_difference": -7.13, "mean_absolute_difference_as_percent_of_the_mean_size": 13.2, "mean_absolute_difference_in_changes_between_members_as_percent_of_their_mean_size": 21.4}}}, {"quantity": "the monoclinic phase's static permittivity normal to the film, with its long axis (when stress-free) along the film's normal and its twofold axis in the film's plane", "methods_and_checks": ["DFT, for one domain at 0 K, from structures that the learned potential PET-MAD proposed. Each functional has its own relaxations. Against measurements, the static permittivity of stress-free cells in r²SCAN+rVV10 had errors of −31 to +145% (8 values) in HfO2 and its alloys and −11 to +27% (6 values) in ZrO2 and its alloys."], "members": [{"member": "Hf0.5Zr0.5O2", "r²SCAN+rVV10": 15.2, "r²SCAN": 15.5, "PBEsol": 15.8, "LDA": 15.0}, {"member": "HfO2", "r²SCAN+rVV10": 14.4, "r²SCAN": 14.7, "PBEsol": 15.0, "LDA": 14.4}, {"member": "ZrO2", "r²SCAN+rVV10": 16.0, "r²SCAN": 16.2, "PBEsol": 16.5, "LDA": 15.7}], "agreement": {"margin": 0.2, "all methods": {"on_each_member's_sign": {"agree": 3, "disagree": 0}, "on_each_pair's_order": {"agree": 3, "disagree": 0}}, "r²SCAN against r²SCAN+rVV10": {"on_each_member's_sign": {"agree": 3, "disagree": 0}, "on_each_pair's_order": {"agree": 3, "disagree": 0}, "mean_difference": 0.267, "mean_absolute_difference_as_percent_of_the_mean_size": 1.8, "mean_absolute_difference_in_changes_between_members_as_percent_of_their_mean_size": 6.3}, "PBEsol against r²SCAN+rVV10": {"on_each_member's_sign": {"agree": 3, "disagree": 0}, "on_each_pair's_order": {"agree": 3, "disagree": 0}, "mean_difference": 0.567, "mean_absolute_difference_as_percent_of_the_mean_size": 3.7, "mean_absolute_difference_in_changes_between_members_as_percent_of_their_mean_size": 6.3}, "LDA against r²SCAN+rVV10": {"on_each_member's_sign": {"agree": 3, "disagree": 0}, "on_each_pair's_order": {"agree": 3, "disagree": 0}, "mean_difference": -0.167, "mean_absolute_difference_as_percent_of_the_mean_size": 1.1, "mean_absolute_difference_in_changes_between_members_as_percent_of_their_mean_size": 18.8}}}]}